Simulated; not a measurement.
{"formula": "Fe4N", "space_group": "Pm-3m", "property": "relaxed structure and ground state", "method": {"name": "HSEsol", "program": "dft", "in_general": "The crystal is relaxed with density functional theory in a plane-wave PAW code, using HSEsol, a hybrid of PBEsol with a quarter of exact exchange at short range, with spin. DFT starts from a learned potential's guess (PET-MAD or PET-OMat) where that lies near the starting structure, and from the starting structure too where the guess goes far. A few collinear magnetic orders are tried wherever a moment survives, and the relaxation keeps the starting symmetry unless such an order lowers it. All this is at 0 K, for perfectly ordered crystals, without zero-point energy, spin–orbit coupling, a Hubbard U or long-range dispersion forces. Here r²SCAN relaxes each crystal first and searches its magnetic orders. HSEsol then relaxes it again on a coarser k-mesh, and its energy is corrected to the usual mesh by the change that r²SCAN shows between the two. In HSE06, where we tested it, that leaves an error of about 2 meV per atom in an insulator, and up to 20 in a metal. Where both functionals give a crystal no moments and a gap of over 0.15 eV, and r²SCAN shows that the coarser mesh displaces its structure, that is corrected in the same way.", "caveats": ["HSEsol keeps HSE06's screening length, which HSE06's authors chose partly by its agreement with 13 solids' measured band gaps.", "This is the accepted structure, with N in an octahedron of Fe. It has also been described in P-43m."]}, "notes": ["HSEsol began from r²SCAN's result, and ran on a coarser k-mesh. Its energy is corrected to the usual mesh by the change that r²SCAN shows between the two, which in a metal leaves it uncertain by 5 to 20 meV per atom."], "caution": "Some of these results are doubtful; see the notes after them.", "structure": {"cell": {"a": 3.776}, "sites": [["Fe", "1a", 0, 0, 0], ["Fe", "3c", 0, 0.5, 0.5], ["N", "1b", 0.5, 0.5, 0.5]], "relaxed_in": "HSEsol", "starting_structure": "a calculated one from the Alexandria database", "before_relaxation": {"space_group": "Pm-3m", "cell": {"a": 3.793}, "sites": [["Fe", "1a", 0, 0, 0], ["Fe", "3c", 0, 0.5, 0.5], ["N", "1b", 0.5, 0.5, 0.5]]}}, "values": {"volume_Å3_per_atom": 10.77, "density_g_per_cm3": 7.32, "formation_energy_eV_per_atom": -0.078, "band_gap_eV": 0.0, "magnetic_order": "ferromagnetic", "net_spin_moment_μB_per_formula_unit": 11.35, "largest_atomic_spin_moment_μB": 3.21}, "notes_on_the_results": {"notes": ["Relaxed Fe₄N: space group Pm-3m, 5 atoms in the primitive cell, 10.77 Å³ per atom, 7.32 g/cm³", "Neighbours: Fe1 has 12 Fe at 2.67 Å [cuboctahedron]. Fe2 has 2 N at 1.89 Å (180° apart) and 12 Fe at 2.67 Å. N has 6 Fe at 1.89 Å [NFe₆ octahedron].", "Formation energy: −0.078 eV per atom, from ferromagnetic bcc Fe (space group Im-3m) and N₂ molecules.", "Magnetism: ferromagnetic, with a net moment of 11.35 μB per formula unit (μ₀M = 2.458 T). The pairs that N bridges at over 140° are Fe–N–Fe at 3.78 Å (180°). The moments within atomic spheres, whose radii are about 0.4 of each atom's shortest bond and so grow with it, are Fe1 3.21, Fe2 2.73, N 0.04 μB. r²SCAN searched the magnetic orders from 11 collinear starts, and its best with opposed spins was then relaxed in HSEsol too. In HSEsol that lies 166 meV per Fe above parallel spins, give or take 25 on these k-meshes. In r²SCAN itself, the best order with opposed spins lies 272 meV per Fe above parallel spins.", "A second start, from d or f orbitals that a U had ordered, didn't converge. So a lower state with a gap may have been missed, which can lie 0.1 eV per atom or more below this one.", "r²SCAN had relaxed the crystal to 10.90 Å³ per atom.", "Band gap (HSEsol): none, so it is a metal. The run keeps the crystal's symmetry, so it would miss a gap that needs orbitals or charges to order."], "on_the_method": {"caveats": ["A second start, from d or f orbitals that a U had ordered, didn't converge. So a lower state with a gap may have been missed, which can lie 0.1 eV per atom or more below this one."]}}, "run_times": {"this_calculation": ["The learned potential PET-OMat, first guess at the structure, which DFT may not use (5 atoms): 9 s on 4 vCPUs (AMD EPYC).", "r²SCAN single point, 18 runs: from 3 s (5 atoms, 9×9×9 k-mesh, light settings) to 36 s (10 atoms, 7×7×7 k-mesh, spin-polarised, light settings) on 4 vCPUs, summing to 3.3 min.", "r²SCAN single point, 2 runs (spin-polarised): 13 s (20 atoms, 256 k-points, light settings) and 34 s (5 atoms, 1,458 k-points) on 16 vCPUs (Intel Xeon).", "r²SCAN relaxation, 2 runs (5 atoms, 686 k-points, spin-polarised): 7 s (5 steps) and 15 s (6 steps) on 4 vCPUs (AMD EPYC).", "r²SCAN relaxation (10 atoms, 384 k-points, spin-polarised, 7 steps): 16 s on 16 vCPUs (AMD EPYC).", "r²SCAN single point, 3 runs (5 atoms, spin-polarised): from 10 s to 52 s (both of those: 9×9×9 k-mesh, light settings) on 4 vCPUs, summing to 87 s.", "r²SCAN relaxation (5 atoms, 686 k-points, spin-polarised, 8 steps): 81 s on 4 vCPUs (AMD EPYC).", "HSEsol single point, 3 runs (5 atoms, 256 k-points, spin-polarised): 38 s to 38 min each on 16 vCPUs, summing to 40 min.", "PBEsol+U single point, 4 runs (5 atoms, 54 k-points, spin-polarised): 16 s to 2.5 min each on 4 vCPUs, summing to 4.0 min.", "PBEsol+U search for the lowest filling of the orbitals, 2 runs (5 atoms, 54 k-points, spin-polarised, light settings): 41 s to 2.0 min each on 4 vCPUs (AMD EPYC).", "HSEsol single point, with its SCF unconverged, 2 runs (5 atoms, 256 k-points, spin-polarised): 72 to 88 s each on 16 vCPUs.", "PBEsol+U single point (5 atoms, 54 k-points, spin-polarised): 16 s on 4 vCPUs (Intel Xeon).", "HSEsol relaxation, 2 runs (5 atoms, 256 k-points, spin-polarised): 65 s (4 steps) and 46 min (5 steps) on 16 vCPUs.", "Together these used 25 vCPU-hours."]}}